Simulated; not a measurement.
{"formula": "BaPd4Ag2", "space_group": "I4/mmm", "property": "plasma frequency and Fermi velocity", "method": {"name": "r²SCAN", "program": "The DFT code and BoltzTraP2 26.3.1", "known_error": "In our tests on 28 metals, its plasma frequencies missed the measured ones by 13% in the median and were mostly too high, most of all in the magnets Fe and FeSn, at 1.7 and 2.6 times the measured."}, "notes": ["BoltzTraP2 interpolated the bands from 405 irreducible k-points. The sums over the Fermi surface are at 300 K, without spin–orbit coupling. The plasma frequency is Drude's, unscreened. All electrons are taken to have one mean free path λ, which isn't calculated. Correlations that make electrons heavier are left out."], "values": {"plasma_frequency_eV": 3.45, "rms_fermi_velocity_1e5_m_per_s": 4.96, "resistivity_times_mean_free_path_1e-16_ohm_m2": 21.8, "lowest_plasma_frequency_eV": 3.3, "highest_plasma_frequency_eV": 3.73, "resistivity_times_mean_free_path_along_best_axis_1e-16_ohm_m2": 18.5, "resistivity_times_mean_free_path_along_worst_axis_1e-16_ohm_m2": 23.9}, "structure": {"cell": {"a": 6.989, "c": 5.449}, "sites": [["Ba", "2a", 0, 0, 0], ["Pd", "8h", 0.303, 0.303, 0], ["Ag", "4d", 0, 0.5, 0.25]], "relaxed_in": "r²SCAN", "starting_structure": "a calculated one from the Alexandria database"}, "ground_state": {"method": "r²SCAN", "program": "dft", "energy_above_hull_meV_per_atom": 89, "magnetic_order": "none"}, "notes_on_the_results": {"notes": ["The plasma frequency is 3.30 eV in the ab plane and 3.73 along c, with a root mean square of 3.45. On their own k-mesh, these sums have 0.35 states per eV and atom at the Fermi level.", "The resistivity times λ is 23.9 × 10⁻¹⁶ Ω m² in the ab plane and 18.5 along c, with a harmonic mean of 21.8."]}, "run_times": {"this_property": ["r²SCAN single point with band energies, 2 runs (7 atoms, 7×7×7 k-mesh): 23 s (bands at 75 k-points) and 31 s (bands at 150 k-points) on 4 vCPUs (Intel Xeon).", "r²SCAN single point with band energies, 3 runs (7 atoms, 7×7×7 k-mesh): from 10 s to 18 s (both of those: bands at 320 k-points) on 16 vCPUs, summing to 41 s.", "BoltzTraP2, band interpolation and Boltzmann transport, 3 runs (7 atoms, 4 bands): from 5 s (75 irreducible k-points) to 6 s (405 irreducible k-points) on 4 vCPUs (AMD EPYC), summing to 17 s.", "Together these used 16 vCPU-minutes."]}}